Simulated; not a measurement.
{"formula": "La2C2Te", "space_group": "C2/c", "property": "electric field gradients and quadrupole couplings", "method": {"name": "r²SCAN", "program": "dft", "known_error": "In our tests on 74 crystals, 83 quadrupole couplings of various elements lay typically 10% from the measured ones, and within 25% four times in five, though small ones can be far off."}, "notes": ["The gradients are for atoms at rest. Vzz is the tensor's principal value of largest size. A coupling is the size of eQVzz/h, for the isotope's tabulated quadrupole moment Q (Stone, IAEA, INDC(NDS)-0833, 2021).", "Spin–orbit coupling is left out, which can move the gradients at and beside Te. In our tests it moved some heavy elements' by next to nothing, and Bi's in Bi₂Se₃ by over half."], "caution": "Some of these results are doubtful; see the notes after them.", "structure": {"cell": {"a": 15.044, "b": 4.395, "c": 7.411, "beta": 101.38}, "sites": [["La", "8f", 0.1485, 0.1985, 0.142], ["C", "8f", 0.2313, 0.3683, 0.5311], ["Te", "4e", 0, 0.7083, 0.25]], "relaxed_in": "r²SCAN", "starting_structure": "a calculated one from the Alexandria database"}, "values": {"sites": {"La": {"Vzz_1e21_V_per_m2": -10.8, "asymmetry": 0.3, "Vzz_axis": "towards a neighbouring C", "isotope": "139La", "quadrupole_coupling_size_MHz": 53.8, "highest_NQR_line_MHz": 11.4}, "C": {"Vzz_1e21_V_per_m2": -5.32, "asymmetry": 0.13}, "Te": {"Vzz_1e21_V_per_m2": 2.7, "asymmetry": 0.56}}}, "ground_state": {"method": "r²SCAN", "program": "dft", "energy_above_hull_meV_per_atom": 15, "magnetic_order": "none"}, "notes_on_the_results": {"notes": ["At C and Te, a coarser mesh of k-points may change the gradient by up to a quarter, or by 0.04 × 10²¹ V/m² where it is small.", "The remaining notes are on the crystal's structure and ground state.", "The crystal lies 15 meV per atom above another structure of this formula, one from our own calculations in space group C2/m.", "The ground state's bands, in r²SCAN, touch or overlap only slightly, and that functional can close a real gap."]}, "run_times": {"this_property": ["r²SCAN single point with electric field gradients, 2 runs (10 atoms): 17 s (960 k-points) and 33 s (1,728 k-points) on 16 vCPUs (AMD EPYC)."]}}